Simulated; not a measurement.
{"formula": "Cs4TlMn3Br12", "space_group": "Im-3m", "property": "relaxed structure and formation energy", "method": {"name": "r²SCAN+U+rVV10 (U = 1.7 eV on Mn)", "program": "dft", "known_error": "On oxides and halides with a U in our tests, it missed measured formation enthalpies by 0.03 eV per atom and volumes by 2% on average. Its competing phases and elements may have used any of our builds. Put on one zero, their energies agreed within 0.13 meV per atom in nine of ten, but about one magnetic run in fifty ended in another state."}, "notes": ["A learned potential took the relaxation's first steps, and DFT finished it. No distortion of lower symmetry was looked for, except any that an order of spins or orbitals brings, so the crystal may be unstable against one.", "The values with spin–orbit coupling rest on a further run, with no atom moved and the spins started along c. All the others leave it out.", "The hull is built from a list of measured and predicted phases of these elements, in the same method. Most of those were relaxed by a learned potential and then loosely by DFT, which in a few left the potential's cell as it was.", "The energies of the metals with a U, and of O₂, F₂ and Cl₂, each have a shift that is fitted to measured formation enthalpies.", "A label such as Br1 counts that element's sites, in the structure's order.", "The formation energy is relative to bcc Cs, hcp Tl, Mn's fitted energy and solid Br₂.", "Our list of phases has no other structure of this formula, so none was compared.", "In our tests on five chlorides and bromides, the gap in r²SCAN with a U was up to 1.5 eV too narrow.", "r²SCAN+U+rVV10 can choose the wrong magnetic order, or give one to a crystal that really has none."], "caution": "Some of these results are doubtful; see the notes after them.", "structure": {"cell": {"a": 10.944}, "sites": [["Cs", "8c", 0.25, 0.25, 0.25], ["Tl", "2a", 0, 0, 0], ["Mn", "6b", 0, 0.5, 0.5], ["Br", "12d", 0.25, 0, 0.5], ["Br", "12e", 0.2653, 0, 0]], "relaxed_in": "r²SCAN+U+rVV10 (U = 1.7 eV on Mn)", "before_relaxation": {"source": "a calculated one from the Alexandria database", "space_group": "Im-3m", "cell": {"a": 11.174}, "sites": [["Cs", "8c", 0.25, 0.25, 0.25], ["Tl", "2a", 0, 0, 0], ["Mn", "6b", 0, 0.5, 0.5], ["Br", "12d", 0.25, 0, 0.5], ["Br", "12e", 0.2766, 0, 0]]}}, "values": {"formation_energy_eV_per_atom": -1.521, "energy_above_hull_meV_per_atom": 36, "band_gap_eV": 0.19, "density_g_per_cm3": 4.71, "volume_Å3_per_atom": 32.77, "magnetic_order": "antiferromagnetic", "kind_of_order_is_decided_in_this_method": true, "net_moment_μB_per_formula_unit": 0.0, "formation_energy_with_spin_orbit_eV_per_atom": -1.512, "band_gap_with_spin_orbit_eV": 0.18, "dimensions_of_bonding": 3, "is_polar": false, "nearest_neighbours_Å": {"Mn–Br": 2.57, "Tl–Br": 2.9, "Cs–Br": 3.87}, "neighbours": {"Cs": "12 Br at 3.87 Å [CsBr₁₂ cuboctahedron]", "Tl": "6 Br at 2.90 Å [TlBr₆ octahedron]", "Mn": "6 Br (2 at 2.57 and 4 at 2.74 Å) [MnBr₆ octahedron]", "Br1": "2 Mn at 2.74 Å (180° apart) and 4 Cs at 3.87 Å", "Br2": "1 Mn at 2.57 Å, 1 Tl at 2.90 Å (Mn–Br–Tl 180°) and 4 Cs at 3.87 Å"}, "lowest_mixture_of_other_formulas": [{"formula": "CsMnBr3", "space_group": "P6_3/mmc", "share_of_atoms": 0.75, "formation_energy_eV_per_atom": -1.643, "structure_is_from": "the Materials Project"}, {"formula": "Cs11Tl6Br29", "space_group": "C2", "share_of_atoms": 0.192, "formation_energy_eV_per_atom": -1.36, "structure_is_by_analogy": true}, {"formula": "TlBr", "space_group": "Pm-3m", "share_of_atoms": 0.05, "formation_energy_eV_per_atom": -0.954, "structure_is_from": "the Materials Project"}, {"formula": "CsBr", "space_group": "Pm-3m", "share_of_atoms": 0.008, "formation_energy_eV_per_atom": -2.06, "structure_is_from": "the Materials Project"}], "energy_above_that_mixture_meV_per_atom": 36}, "notes_on_the_results": {"notes": ["Through its 6 Br, Tl shares corners with 6 Mn. Through its 6 Br, Mn shares corners with 2 Tl and 4 Mn (Mn–Br–Mn 180°). That count leaves out Cs.", "Occupations of the d shells' natural orbitals, out of 1 for each spin, with U = 1.7 eV on Mn: Mn, majority 1.00 × 3, 0.99, 0.97 and minority 0.12, 0.09, 0.03 × 2, 0.02.", "The electrons with a U may settle in several states, and this is the lowest that a search found in this cell.", "Whether the band gap is direct is left open, since the calculated cell, of 40 atoms, is nearly 8 copies of a smaller one, whose bands it folds together.", "Spin–orbit coupling changes the gap by at most a third, and on average narrows the direct gaps by under a third of the least one, so the bands are taken not to be inverted by it. Its band edges weren't searched for again with spin–orbit coupling, so its gap with that may be too wide."]}, "run_times": {"relaxation_and_ground_state": ["The learned potential PET-OMat, first guess at the structure, which DFT may not use (20 atoms): 8 s on 4 vCPUs (AMD EPYC).", "r²SCAN+U+rVV10 single point, 4 runs (spin-polarised): from 26 s (20 atoms, 3×3×3 k-mesh) to 55 s (40 atoms, 4 k-points, light settings) on 4 vCPUs (Intel Xeon), summing to 2.6 min.", "r²SCAN+U+rVV10 single point, 5 runs (spin-polarised): from 9 s (40 atoms, 32 k-points, light settings) to 64 s (40 atoms, 108 k-points) on 16 vCPUs, summing to 1.8 min.", "r²SCAN+U+rVV10 search for the lowest filling of the orbitals, 2 runs (spin-polarised, light settings): 85 s (20 atoms, 2×2×2 k-mesh) and 2.2 min (40 atoms, 4 k-points) on 4 vCPUs (Intel Xeon).", "r²SCAN+U+rVV10 relaxation (20 atoms, 4×4×4 k-mesh, spin-polarised, 6 steps): 33 s on 16 vCPUs (Intel Xeon).", "r²SCAN+U+rVV10 single point with band energies, 5 runs (40 atoms, spin-polarised): from 36 s to 2.4 min (both of those: 108 k-points, bands at 27 k-points) on 16 vCPUs, summing to 6.7 min.", "r²SCAN+U+rVV10+SOC single point with band energies (40 atoms, 3×3×3 k-mesh, bands at 8 k-points): 2.5 min on 16 vCPUs (Intel Xeon).", "Together these used 3.5 vCPU-hours."]}}